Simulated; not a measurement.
{"formula": "Rb3AlH6", "space_group": "Fm-3m", "property": "Bader charges", "method": {"name": "r²SCAN, with Bader's analysis of the density", "program": "our DFT code", "known_error": "In our tests on over 100 crystals, our DFT code's and VASP's mean charges of an element differed by 0.01 e in the median, and by about 0.3 e at most, in perchlorates, where our DFT code's match a calculation with all the electrons."}, "notes": ["Sites are numbered by element in the order of the structure's list, and are given only where an element's atoms differ by 0.05 e or more.", "A Bader charge is not an oxidation state: in a salt it's usually smaller, and in an alloy it also counts how the atoms share the space.", "Our own script averages the atoms' charges, and gives any maximum of the density on a bond between two like atoms of a non-metal or metalloid to those atoms.", "The remaining notes are on the crystal's structure and ground state.", "The gap in r²SCAN is typically 20 to 30% too narrow, by our tests."], "caution": "The crystal's structure or ground state is in some doubt; see the notes after the results.", "values": {"mean_charges_e": {"Rb": 0.8, "Al": 2.35, "H": -0.79}, "charges_of_unlike_sites_e": {"Rb1": 0.76, "Rb2": 0.82}, "mean_basin_volumes_Å3": {"Rb": 27.8, "Al": 4.7, "H": 13.8}}, "structure": {"cell": {"a": 8.805}, "sites": [["Rb", "4a", 0, 0, 0], ["Rb", "8c", 0.25, 0.25, 0.25], ["Al", "4b", 0.5, 0.5, 0.5], ["H", "24e", 0.2995, 0, 0]], "relaxed_in": "r²SCAN", "starting_structure": "a calculated one from the Alexandria database"}, "ground_state": {"method": "r²SCAN", "program": "our DFT code", "energy_above_hull_meV_per_atom": 10, "magnetic_order": "none"}, "notes_on_the_results": {"notes": ["The remaining notes are on the crystal's structure and ground state.", "Learned potentials relaxed some other structures of this formula and put them higher, and DFT didn't calculate them, so one may still be lower."]}, "run_times": {"this_property": ["Our DFT code, r²SCAN single point with Bader charges (10 atoms, 6×6×6 k-mesh): 12 s on 4 vCPUs (Intel Xeon)."]}}